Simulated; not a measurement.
{"material": "amorphous SiO₂/largely crystalline HfO₂ with an oxide layer of 75% Ge and 25% Y", "family": "dipole layers between amorphous silica and largely crystalline hafnia", "design": {"dopant": "Ge", "codopant": "Y", "share": 25}, "added_cations_1e14_per_cm2": {"Ge": 5.44, "Y": 1.81}, "method": "Learned potentials made this structure. NEP89 quenched the two films, and PET-MAD relaxed them, and then, with every mass set to 25 u, melted the middle of the stack at 5000 K, held it at 3200 K for 4.5 ps, cooled it to 1400 K in 9 ps and then to 100 K, and relaxed it. r²SCAN at 500 eV (PAW, Γ point, dipole correction) then relaxed it for up to 12 steps, towards 0.12 eV/Å. Atoms tagged 0 stayed where the potentials put them, and those tagged 2 moved as one body. The undoped stacks' and crystalline oxides' values were calculated beforehand in the DFT code, with the same PAW files. A threshold shift is the vacuum step of a blank, which is the same stack with a layer of HfO₂, less this stack's.", "check_against_measurements": "This method missed its check: for six elements, differences between mean shifts were 0.32 V off, where 0.25 was allowed and predicting no change gives 0.44. That supports a large change's direction, and not its size. The other quantities are unchecked. No measured shift was compared for Ge. Measured with Y alone, in other stacks: −0.14 V for 0.1 nm of its oxide, and −0.22 V for 0.7 nm (Zheng et al., IEEE Transactions on Electron Devices, 2022).", "limits": "There is no silicon channel, gate metal or fixed charge, and the layer was put at the interface by hand. The potentials have no explicit long-range electrostatics. PET-MAD's energies favour large dipoles more than r²SCAN's do, so it probably exaggerates differences between layers. The slab's free faces can set its gap. The melt's height is fixed by an assumed volume for each oxide, which the added thickness mostly repeats.", "note": "This is one small glass. Its step scatters from glass to glass by 0.6 to 1.2 V, depending on the layer, so only the mean of many is a prediction. A state's shares are as the DFT code divides it among the atoms, and another division would give other shares.", "zero_of_the_shifts": "The blank only adds HfO₂ to HfO₂, which should shift nothing, yet its vacuum step lies 0.26 ± 0.05 V from that of the stack with no layer, for an unknown cause. So the zero of these shifts is unsure by about that much, and those from the blank were mostly more negative than the measured ones. This layer's mean shift is negative from the blank and positive from the stack with no layer, so the calculation doesn't show which way it moves a threshold.", "threshold_shift_of_all_cells_V": {"mean": -0.084, "standard_error": 0.071, "cells": 126, "mean_from_the_stack_with_no_layer": 0.177}, "r2SCAN": {"vacuum_step_hafnia_less_silica_eV": -1.346, "slab_gap_eV": 3.649, "highest_filled_state_shares": {"O": 0.95, "Si": 0.0, "Hf": 0.05, "Ge": 0.0, "Y": 0.0}, "lowest_empty_state_shares": {"O": 0.56, "Si": 0.11, "Hf": 0.04, "Ge": 0.28, "Y": 0.01}, "threshold_shift_V": -0.28, "largest_force_left_eV_per_angstrom": 0.117, "dopants": {"Ge": {"effective_coordination_number": 4.12, "oxygen_bond_angstrom": 1.78, "share_of_its_oxygens_on_Si": 0.46, "share_of_its_oxygens_on_Hf": 0.54}, "Y": {"effective_coordination_number": 5.69, "oxygen_bond_angstrom": 2.313, "share_of_its_oxygens_on_Si": 0.45, "share_of_its_oxygens_on_Hf": 0.73}}, "Si_O_Si_bridges": 38, "oxygens_on_one_Si": 20, "O_O_bonds": 0}, "structure_from_the_learned_potentials": {"cell_angstrom": [10.5, 10.5, 29.0], "elements": "O Si O O O O O O O O O O O Si Si Si O O Si Si O O O O Si Si O Si Si O Si O Si O O O O Si O Si Si O O O Si O O O O O Si O O O O O O O Si O Si O Si O O Si Si Si Si O O O O Hf O O O Hf O O O Hf O O Hf O O Hf Hf O O Hf O O O O Hf O O O O Hf Hf O Hf O Hf Hf O Hf O O O Hf O O Hf O O Hf O O O Hf Hf O Hf O O O O Hf Hf O O Hf O O O O O Hf O O O Ge Y O O O O Ge O O O O Ge O O Ge O Ge Ge O O O Y", "tags": "10011000111011110011001000001110011011000111110101101001111000011100110012112122211122112221111112212122222121121222112122112111221221122111222111111111111111111111111", "positions_angstrom": [[6.704, 2.312, 15.058], [8.002, 7.991, 6.079], [7.133, 3.147, 7.45], [7.951, 6.522, 9.523], [1.203, 7.504, 10.068], [8.863, 3.274, 5.542], [6.727, 7.056, 5.692], [1.797, 2.548, 8.529], [6.232, 10.245, 14.506], [6.724, 5.655, 14.132], [5.567, 5.893, 10.574], [3.029, 1.208, 6.615], [9.418, 8.815, 12.807], [3.346, 1.796, 13.808], [0.612, 1.981, 12.299], [9.833, 7.282, 13.151], [7.755, 9.486, 5.417], [6.931, 1.698, 5.193], [7.922, 5.074, 13.179], [3.61, 9.846, 11.926], [6.109, 5.636, 7.825], [7.339, 0.576, 7.554], [0.382, 2.149, 10.692], [2.779, 5.827, 8.431], [5.842, 5.8, 6.238], [6.678, 1.872, 8.32], [9.803, 2.257, 7.998], [6.895, 0.259, 5.995], [4.652, 8.902, 9.453], [1.997, 2.357, 13.034], [2.098, 6.261, 13.64], [10.271, 7.116, 8.21], [10.006, 3.238, 6.679], [4.278, 3.085, 14.122], [7.468, 3.988, 12.074], [5.298, 10.439, 5.997], [6.566, 1.582, 12.414], [6.451, 2.855, 11.416], [10.113, 4.796, 7.125], [2.876, 5.554, 6.831], [8.895, 7.682, 8.869], [6.864, 2.302, 9.917], [4.939, 3.522, 11.479], [4.716, 9.916, 10.696], [6.842, 1.137, 13.942], [0.205, 0.484, 12.756], [8.03, 8.326, 7.664], [2.694, 5.384, 10.813], [1.516, 6.285, 6.246], [3.861, 0.764, 12.669], [9.728, 10.143, 13.712], [4.183, 9.732, 8.163], [3.146, 0.956, 15.192], [0.881, 2.665, 6.03], [4.234, 6.1, 6.107], [9.486, 8.778, 9.97], [4.02, 8.662, 12.924], [3.636, 7.755, 9.906], [2.512, 6.636, 9.783], [3.01, 3.944, 6.638], [10.464, 6.344, 6.786], [6.355, 4.455, 5.423], [4.367, 0.51, 7.2], [10.094, 3.012, 13.048], [0.679, 0.115, 9.059], [6.341, 6.464, 9.244], [2.219, 2.569, 6.949], [7.271, 3.165, 5.837], [0.489, 1.745, 9.098], [5.961, 8.042, 9.101], [9.401, 7.14, 5.78], [5.075, 1.674, 8.103], [4.168, 3.763, 16.893], [9.12, 10.009, 23.379], [7.268, 7.964, 16.035], [8.421, 6.757, 17.995], [5.62, 8.545, 21.986], [8.948, 5.853, 19.691], [2.12, 0.768, 21.799], [2.121, 3.294, 21.987], [7.371, 0.802, 23.755], [3.344, 10.458, 16.901], [4.016, 4.595, 19.405], [5.519, 7.109, 18.174], [7.369, 7.427, 22.275], [3.868, 6.053, 23.746], [2.583, 6.913, 17.748], [5.409, 4.076, 15.455], [2.12, 10.01, 23.38], [3.871, 8.861, 23.806], [9.118, 0.763, 21.796], [5.68, 0.585, 19.56], [7.34, 9.849, 19.977], [7.462, 1.942, 20.108], [10.497, 6.017, 16.737], [7.323, 7.176, 20.169], [7.532, 3.114, 18.359], [3.87, 0.803, 23.75], [2.12, 8.544, 21.988], [6.262, 10.154, 17.722], [5.621, 6.02, 21.794], [2.244, 5.996, 19.575], [3.87, 2.178, 22.28], [9.12, 3.288, 21.99], [5.62, 4.762, 23.376], [7.367, 3.613, 23.805], [3.869, 7.429, 22.277], [8.205, 6.204, 16.064], [7.369, 8.861, 23.802], [0.742, 7.983, 16.116], [3.864, 10.219, 18.992], [0.371, 3.61, 23.805], [1.48, 4.865, 14.208], [5.621, 10.012, 23.379], [9.122, 8.54, 21.987], [0.367, 6.051, 23.755], [9.202, 0.415, 19.58], [0.347, 6.636, 19.962], [9.124, 6.012, 21.794], [1.946, 0.753, 19.717], [2.114, 6.017, 21.796], [3.871, 3.612, 23.805], [9.416, 4.209, 18.507], [7.241, 8.467, 18.434], [0.37, 7.423, 22.28], [5.609, 2.271, 18.329], [5.543, 5.87, 19.783], [2.122, 7.32, 14.9], [0.371, 8.86, 23.807], [7.37, 6.054, 23.747], [0.209, 3.276, 16.075], [2.12, 4.761, 23.378], [7.369, 2.176, 22.281], [8.942, 9.424, 17.968], [3.863, 7.054, 20.231], [0.37, 2.175, 22.279], [5.62, 3.295, 21.985], [0.49, 9.961, 19.632], [7.185, 4.643, 19.692], [7.105, 4.516, 16.755], [5.623, 0.769, 21.798], [9.12, 4.76, 23.379], [0.368, 0.8, 23.751], [2.641, 1.742, 17.956], [9.683, 7.169, 14.775], [0.329, 4.41, 17.43], [5.436, 8.134, 14.438], [3.847, 2.04, 20.159], [2.062, 9.77, 11.256], [4.752, 6.158, 15.685], [0.333, 1.924, 20.143], [0.043, 3.933, 14.453], [4.282, 8.72, 16.252], [10.194, 9.665, 15.194], [8.767, 6.267, 12.459], [3.647, 5.902, 13.079], [0.745, 9.207, 10.159], [0.872, 6.906, 12.727], [1.704, 9.48, 16.985], [4.154, 7.124, 17.008], [8.913, 4.672, 14.493], [4.261, 5.142, 11.534], [3.881, 2.995, 18.482], [8.672, 1.533, 17.841], [8.478, 0.66, 14.057], [1.664, 4.353, 18.509], [8.022, 0.008, 16.311]]}, "structure_after_r2SCAN": {"cell_angstrom": [10.5, 10.5, 29.0], "elements": "O Si O O O O O O O O O O O Si Si Si O O Si Si O O O O Si Si O Si Si O Si O Si O O O O Si O Si Si O O O Si O O O O O Si O O O O O O O Si O Si O Si O O Si Si Si Si O O O O Hf O O O Hf O O O Hf O O Hf O O Hf Hf O O Hf O O O O Hf O O O O Hf Hf O Hf O Hf Hf O Hf O O O Hf O O Hf O O Hf O O O Hf Hf O Hf O O O O Hf Hf O O Hf O O O O O Hf O O O Ge Y O O O O Ge O O O O Ge O O Ge O Ge Ge O O O Y", "tags": "10011000111011110011001000001110011011000111110101101001111000011100110012112122211122112221111112212122222121121222112122112111221221122111222111111111111111111111111", "positions_angstrom": [[6.481, 2.042, 14.958], [8.002, 7.991, 6.079], [7.133, 3.147, 7.45], [7.953, 6.521, 9.523], [1.184, 7.5, 10.056], [8.863, 3.274, 5.542], [6.727, 7.056, 5.692], [1.797, 2.548, 8.529], [6.096, 9.984, 14.292], [6.611, 5.561, 13.972], [5.54, 5.851, 10.559], [3.029, 1.208, 6.615], [9.286, 8.646, 12.689], [3.224, 1.676, 13.689], [0.49, 1.79, 12.207], [9.727, 7.126, 13.023], [7.755, 9.486, 5.417], [6.931, 1.698, 5.193], [7.803, 4.957, 13.033], [3.531, 9.776, 11.835], [6.109, 5.636, 7.825], [7.339, 0.576, 7.554], [0.319, 1.971, 10.608], [2.779, 5.827, 8.431], [5.842, 5.8, 6.238], [6.678, 1.872, 8.32], [9.803, 2.257, 7.998], [6.895, 0.259, 5.995], [4.649, 8.871, 9.429], [1.842, 2.193, 12.97], [1.967, 6.095, 13.521], [10.271, 7.116, 8.21], [10.006, 3.238, 6.679], [4.129, 2.991, 13.914], [7.346, 3.86, 11.97], [5.298, 10.439, 5.997], [6.419, 1.449, 12.308], [6.336, 2.735, 11.345], [10.113, 4.796, 7.125], [2.876, 5.554, 6.831], [8.895, 7.682, 8.869], [6.882, 2.227, 9.892], [4.84, 3.428, 11.308], [4.709, 9.856, 10.683], [6.679, 0.918, 13.806], [0.092, 0.298, 12.673], [8.03, 8.326, 7.664], [2.63, 5.346, 10.767], [1.516, 6.285, 6.246], [3.789, 0.69, 12.555], [9.586, 9.966, 13.604], [4.183, 9.732, 8.163], [3.079, 0.814, 15.048], [0.881, 2.665, 6.03], [4.234, 6.1, 6.107], [9.478, 8.807, 9.931], [3.825, 8.546, 12.806], [3.622, 7.733, 9.878], [2.484, 6.628, 9.773], [3.01, 3.944, 6.638], [10.464, 6.344, 6.786], [6.355, 4.455, 5.423], [4.367, 0.51, 7.2], [9.937, 2.831, 12.877], [0.706, 0.058, 8.868], [6.341, 6.445, 9.247], [2.219, 2.569, 6.949], [7.271, 3.165, 5.837], [0.495, 1.678, 9.02], [5.959, 8.015, 9.093], [9.401, 7.14, 5.78], [5.075, 1.674, 8.103], [3.938, 3.509, 16.71], [8.848, 9.614, 23.124], [7.075, 7.734, 15.86], [8.18, 6.452, 17.793], [5.348, 8.15, 21.731], [8.68, 5.492, 19.448], [1.848, 0.373, 21.544], [1.849, 2.898, 21.733], [7.099, 0.407, 23.5], [3.221, 10.207, 16.694], [3.75, 4.256, 19.211], [5.25, 6.804, 17.949], [7.097, 7.032, 22.021], [3.596, 5.658, 23.492], [2.304, 6.655, 17.517], [5.203, 3.881, 15.33], [1.849, 9.615, 23.126], [3.599, 8.466, 23.552], [8.846, 0.368, 21.541], [5.433, 0.267, 19.33], [7.071, 9.499, 19.757], [7.197, 1.59, 19.852], [10.269, 5.714, 16.557], [7.048, 6.81, 19.929], [7.286, 2.764, 18.089], [3.598, 0.408, 23.496], [1.848, 8.148, 21.733], [5.999, 9.851, 17.499], [5.349, 5.624, 21.539], [1.984, 5.674, 19.342], [3.598, 1.783, 22.025], [8.848, 2.893, 21.736], [5.348, 4.367, 23.121], [7.095, 3.218, 23.551], [3.597, 7.034, 22.022], [8.024, 5.964, 15.869], [7.097, 8.466, 23.548], [0.559, 7.742, 16.034], [3.623, 9.884, 18.766], [0.1, 3.215, 23.551], [1.348, 4.681, 14.043], [5.349, 9.616, 23.124], [8.85, 8.145, 21.733], [0.096, 5.656, 23.501], [8.957, 0.058, 19.344], [0.08, 6.286, 19.725], [8.852, 5.617, 21.54], [1.69, 0.367, 19.455], [1.842, 5.622, 21.542], [3.599, 3.217, 23.55], [9.179, 3.855, 18.276], [6.976, 8.147, 18.216], [0.098, 7.028, 22.026], [5.35, 1.953, 18.081], [5.288, 5.524, 19.532], [1.938, 7.127, 14.798], [0.099, 8.464, 23.552], [7.098, 5.659, 23.492], [0.036, 3.0, 15.846], [1.848, 4.366, 23.124], [7.097, 1.78, 22.026], [8.704, 9.074, 17.77], [3.607, 6.71, 19.978], [0.099, 1.78, 22.025], [5.348, 2.9, 21.73], [0.235, 9.576, 19.396], [6.923, 4.288, 19.417], [6.919, 4.258, 16.54], [5.351, 0.374, 21.544], [8.848, 4.365, 23.124], [0.096, 0.405, 23.496], [2.396, 1.442, 17.732], [9.544, 6.976, 14.64], [0.098, 4.096, 17.222], [5.27, 7.878, 14.234], [3.602, 1.682, 19.926], [2.012, 9.812, 11.123], [4.534, 5.892, 15.499], [0.076, 1.546, 19.878], [-0.092, 3.746, 14.268], [4.083, 8.448, 16.025], [10.008, 9.461, 15.086], [8.675, 6.114, 12.306], [3.55, 5.804, 13.001], [0.736, 9.204, 10.038], [0.76, 6.748, 12.597], [1.558, 9.27, 16.796], [3.889, 6.873, 16.784], [8.774, 4.493, 14.327], [4.202, 5.055, 11.457], [3.625, 2.68, 18.269], [8.441, 1.188, 17.617], [8.322, 0.468, 13.907], [1.434, 4.026, 18.294], [7.807, -0.341, 16.098]]}, "run_times": ["melt and quench of 2 cells with the learned potential PET-MAD, 64 runs (167 atoms): 2,322 to 6,673 s each on 4 vCPUs (AMD EPYC, Intel Xeon).", "r²SCAN relaxation, 127 runs (167 atoms): 107 to 737 s each on 16 vCPUs (AMD EPYC, Intel Xeon).", "HSE06 single point, 4 runs (167 atoms): 471 to 529 s each on 16 vCPUs (AMD EPYC)."]}